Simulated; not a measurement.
{"material": "amorphous Ta₇₁Si₂₂Ti₇ oxide", "family": "optical oxide films and glasses", "design": {"base": "Ta", "second": "Si", "second_percent": 22, "third": "Ti", "third_percent": 7, "fourth": null, "fourth_percent": 0}, "nominal_atomic_percent": {"O": 70.19, "Si": 6.56, "Ta": 21.16, "Ti": 2.09}, "method": "One cell of this glass, which learned potentials quenched from the melt and DFT then relaxed. One cell's values scatter about the glass's. Springs kept the hot anions from pairing. So fast a quench leaves more disorder than a real glass has, and the composition may really crystallise or unmix. VASP then calculated the cells in r²SCAN+rVV10 at one k-point, without spin. A cell counts as relaxed if no force is over 0.15 eV/Å. A learned potential proposes how the ions follow a strain or a field, and directions in which it slides are pinned. That can leave one cell's modulus a fifth too high. The moduli are Voigt's averages, an upper bound. Neighbours are counted within 1.32 times the cation's usual distance to its three nearest anions, and their means are over the cations. The mean bond length averages each kind of bond's median. The formation energy is from the elements' crystals and molecules, whose runs had their own cutoff and k-meshes, with no correction. The electrons' responses are plain r²SCAN's. The spectrum is of independent electrons on a finer mesh, with the empty bands raised by HSE06's shift. Tauc's line is fitted where α is 30,000 to 200,000 per cm, and no gap is given where it ends well below the cells' lowest transitions. The index is at 633 nm, from ε∞ in a finite field, with that spectrum's dispersion.", "check_against_measurements": {"summary": "Against measurements on dense films and bulk glasses of oxides and oxynitrides, this method's mean error, and its root-mean-square error in a change, were: density 1% low and 5% (45 cases); Young's modulus 18% low and 21% (29 cases); index 1% high and 3% (34 cases); dielectric constant κ 3% low and 37% (76 cases); Tauc gap 13% low and 23% (31 cases, and 1 with no value). Over amorphous materials of all sorts, they were 1% high and 2% for 50 bond lengths, and 1% high and 13% for 53 coordination numbers. No formation energy or thermal conductivity was compared.", "properties": {"density": {"bar": "met", "least_change_taken_as_resolved": "12%"}, "Young's modulus": {"bar": "missed, with an error in a change of 21% (23% among films), against a bar of 11% and 64% for predicting no change", "least_change_taken_as_resolved": "26%"}, "refractive index": {"bar": "missed, with an error in a change of 4.1% among films, against a bar of 3.5% and 19% for predicting no change", "least_change_taken_as_resolved": "7%"}, "dielectric constant κ": {"bar": "missed, with an error in a change of 37% (45% among films), against a bar of 15% and 90% for predicting no change", "least_change_taken_as_resolved": "57%"}, "Tauc gap": {"bar": "missed, with an error in a change of 23%, against a bar of 9% and 39% for predicting no change", "least_change_taken_as_resolved": "26%"}, "mean bond length": {"bar": "missed, with an error in a change of 2.7% among films, against a bar of 2% and 22% for predicting no change", "least_change_taken_as_resolved": "4%"}, "mean coordination number": {"bar": "missed, with an error in a change of 13% (15% among films), against a bar of 10% and 69% for predicting no change", "least_change_taken_as_resolved": "17%"}}}, "atoms_in_the_cell": {"O": 73, "Si": 7, "Ta": 22, "Ti": 2}, "density_g_per_cm3": 6.257, "youngs_modulus_gpa": 86.645, "mean_coordination": 5.032, "mean_bond_length_angstrom": 1.884, "formation_energy_ev_per_atom": -3.015, "static_dielectric_constant": 15.017, "refractive_index": 1.989, "tauc_gap_ev": 4.64, "bulk_modulus_gpa": 60.456, "shear_modulus_gpa": 34.352, "electronic_dielectric_constant": 3.81, "hse06_gap_between_levels_at_gamma_ev": 4.7, "failures": [], "structure_from_the_learned_potential": {"cubic_cell_side_angstrom": 11.336, "positions_angstrom": {"O": [[2.797, 2.095, 0.747], [1.71, 8.299, 7.575], [11.247, 5.472, 3.841], [9.331, 3.571, 11.105], [4.025, 1.139, 9.589], [8.373, 10.169, 4.026], [3.604, 7.372, 0.482], [5.053, 2.783, 2.804], [6.72, 4.653, 3.959], [10.089, 8.101, 3.568], [3.332, 8.344, 2.907], [3.515, 6.371, 4.81], [6.39, 0.596, 8.123], [7.143, 0.501, 10.598], [2.489, 4.538, 10.87], [3.409, 9.934, 11.223], [9.488, 0.194, 6.47], [10.851, 9.209, 6.107], [1.091, 7.413, 4.833], [3.677, 9.059, 5.556], [7.267, 3.48, 9.499], [5.354, 2.834, 7.603], [0.217, 1.759, 1.419], [8.859, 3.59, 2.799], [11.001, 2.48, 7.42], [10.024, 3.992, 5.704], [3.662, 7.89, 9.101], [2.673, 3.717, 3.836], [4.206, 0.227, 4.421], [0.15, 4.28, 1.345], [1.169, 7.983, 1.338], [1.092, 7.867, 10.062], [5.853, 9.431, 3.952], [8.209, 10.274, 8.773], [9.899, 7.268, 9.827], [5.519, 6.908, 2.672], [1.334, 4.77, 6.033], [2.278, 1.18, 3.224], [8.001, 8.286, 1.994], [8.544, 6.225, 4.96], [1.713, 1.033, 7.983], [4.996, 0.373, 0.931], [6.714, 11.254, 5.73], [0.559, 2.747, 10.085], [2.3, 5.979, 2.432], [2.11, 5.876, 8.651], [9.867, 4.64, 8.55], [5.666, 2.385, 5.063], [10.18, 9.223, 0.669], [3.215, 2.315, 5.927], [8.865, 8.197, 7.388], [7.741, 5.419, 1.134], [3.971, 0.009, 7.007], [10.581, 6.332, 6.817], [7.15, 2.45, 1.446], [8.414, 10.973, 1.522], [8.288, 2.434, 7.387], [8.062, 2.134, 4.94], [11.088, 10.553, 2.884], [6.141, 7.667, 11.165], [4.642, 5.066, 9.219], [1.87, 10.684, 5.434], [6.667, 0.614, 3.175], [9.789, 1.391, 9.527], [6.816, 4.81, 6.546], [7.414, 6.058, 8.711], [10.901, 1.712, 4.444], [10.159, 6.377, 1.024], [2.785, 3.407, 8.487], [6.054, 6.963, 5.254], [11.025, 10.476, 8.636], [1.448, 0.281, 10.608], [5.707, 9.835, 9.704]], "Si": [[2.622, 7.419, 1.775], [3.029, 4.723, 9.35], [3.534, 10.709, 5.592], [2.095, 7.47, 8.904], [6.842, 10.687, 4.226], [6.824, 10.937, 9.293], [7.017, 5.683, 5.183]], "Ta": [[9.192, 6.578, 8.311], [10.371, 6.743, 4.791], [3.451, 1.779, 7.699], [6.938, 2.855, 3.42], [9.776, 2.097, 5.958], [3.822, 2.138, 4.082], [9.399, 9.628, 2.502], [6.873, 0.68, 1.119], [1.308, 8.914, 5.898], [4.686, 7.883, 4.229], [0.349, 0.912, 9.253], [0.479, 0.936, 3.011], [1.305, 3.227, 0.346], [6.852, 7.009, 1.418], [4.517, 8.576, 10.593], [9.518, 4.516, 1.334], [6.249, 4.507, 8.367], [3.413, 0.539, 11.179], [9.605, 10.012, 7.537], [2.007, 5.399, 4.252], [6.701, 1.649, 6.573], [11.065, 7.731, 0.133]], "Ti": [[9.103, 3.042, 9.319], [11.203, 4.405, 6.981]]}}, "structure_relaxed_by_dft": {"cubic_cell_side_angstrom": 11.303, "positions_angstrom": {"O": [[2.809, 2.098, 0.758], [1.665, 8.294, 7.537], [11.204, 5.44, 3.818], [9.305, 3.557, 11.096], [4.016, 1.142, 9.566], [8.353, 10.131, 4.032], [3.596, 7.344, 0.464], [5.041, 2.799, 2.782], [6.688, 4.661, 3.945], [10.047, 8.043, 3.543], [3.324, 8.331, 2.905], [3.51, 6.33, 4.785], [6.357, 0.639, 8.114], [7.151, 0.501, 10.567], [2.468, 4.539, 10.836], [3.378, 9.891, 11.195], [9.477, 0.199, 6.442], [10.806, 9.155, 6.035], [1.102, 7.362, 4.802], [3.624, 9.028, 5.542], [7.219, 3.456, 9.497], [5.314, 2.837, 7.585], [0.215, 1.753, 1.426], [8.841, 3.581, 2.838], [11.003, 2.458, 7.421], [10.021, 4.0, 5.739], [3.656, 7.868, 9.029], [2.621, 3.675, 3.781], [4.216, 0.217, 4.397], [0.158, 4.277, 1.354], [1.159, 7.992, 1.357], [1.11, 7.861, 10.041], [5.829, 9.408, 3.966], [8.171, 10.237, 8.711], [9.882, 7.268, 9.784], [5.491, 6.897, 2.677], [1.347, 4.747, 6.009], [2.303, 1.125, 3.175], [7.953, 8.282, 1.985], [8.526, 6.187, 4.989], [1.72, 1.006, 7.959], [4.999, 0.348, 0.932], [6.703, 11.24, 5.73], [0.543, 2.741, 10.051], [2.294, 5.96, 2.404], [2.067, 5.866, 8.605], [9.833, 4.62, 8.541], [5.643, 2.388, 5.038], [10.134, 9.218, 0.653], [3.2, 2.296, 5.892], [8.828, 8.152, 7.325], [7.723, 5.392, 1.164], [3.976, 0.005, 6.983], [10.589, 6.312, 6.829], [7.147, 2.469, 1.438], [8.419, 10.968, 1.537], [8.282, 2.438, 7.377], [8.044, 2.146, 4.946], [11.068, 10.497, 2.894], [6.132, 7.651, 11.118], [4.6, 5.062, 9.194], [1.846, 10.69, 5.402], [6.654, 0.627, 3.172], [9.742, 1.373, 9.496], [6.805, 4.755, 6.536], [7.383, 6.042, 8.693], [10.891, 1.725, 4.438], [10.128, 6.366, 1.016], [2.742, 3.399, 8.443], [6.033, 6.941, 5.28], [10.991, 10.424, 8.603], [1.445, 0.274, 10.578], [5.677, 9.828, 9.659]], "Si": [[2.617, 7.411, 1.761], [2.991, 4.716, 9.311], [3.512, 10.686, 5.565], [2.082, 7.466, 8.855], [6.823, 10.664, 4.227], [6.807, 10.921, 9.256], [6.996, 5.657, 5.193]], "Ta": [[9.17, 6.552, 8.282], [10.349, 6.72, 4.803], [3.456, 1.773, 7.679], [6.928, 2.86, 3.407], [9.767, 2.1, 5.947], [3.806, 2.126, 4.051], [9.375, 9.592, 2.501], [6.874, 0.692, 1.118], [1.316, 8.892, 5.84], [4.676, 7.851, 4.229], [0.342, 0.903, 9.219], [0.494, 0.914, 3.014], [1.304, 3.214, 0.352], [6.822, 6.985, 1.412], [4.502, 8.551, 10.538], [9.5, 4.506, 1.359], [6.217, 4.501, 8.365], [3.404, 0.53, 11.16], [9.576, 9.962, 7.488], [1.987, 5.375, 4.215], [6.682, 1.674, 6.554], [11.037, 7.729, 0.131]], "Ti": [[9.063, 3.026, 9.315], [11.223, 4.382, 7.008]]}}, "run_times": ["melt and quench on the learned potential PET-MAD-S 1.6 (with VASP's single points, to correct its pressure), 6 runs (97 to 104 atoms): 6,142 to 9,546 s each on 4 vCPUs (AMD EPYC).", "r²SCAN+rVV10 relaxation in VASP, 6 runs (97 to 104 atoms): 328 to 1,654 s each on 16 vCPUs (AMD EPYC, Intel Xeon).", "r²SCAN response to a field in VASP, 4 runs (97 to 104 atoms): 1,615 to 2,633 s each on 16 vCPUs (AMD EPYC, Intel Xeon).", "r²SCAN+rVV10 force constants in VASP, 4 runs (97 to 104 atoms): 680 to 1,069 s each on 16 vCPUs (AMD EPYC, Intel Xeon).", "r²SCAN+rVV10 elastic constants in VASP, 6 runs (97 to 104 atoms): 1,172 to 2,045 s each on 16 vCPUs (AMD EPYC).", "HSE06 levels in VASP, 4 runs (97 to 104 atoms): 212 to 296 s each on 16 vCPUs (AMD EPYC, Intel Xeon).", "r²SCAN optical spectrum in VASP, 4 runs (97 to 104 atoms): 546 to 1,455 s each on 16 vCPUs (AMD EPYC, Intel Xeon)."]}